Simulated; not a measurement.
{"formula": "Nb4AuSnB2", "space_group": "P-6m2", "property": "relaxed structure and formation energy", "method": {"name": "r²SCAN", "program": "dft", "known_error": "On alloys and other crystals with few anions or none in our tests, it missed measured formation enthalpies by 0.05 eV per atom and volumes by 1.5% on average. Its competing phases and elements may have used any of our builds. Put on one zero, their energies agreed within 0.13 meV per atom in nine of ten, but about one magnetic run in fifty ended in another state."}, "notes": ["A learned potential took the relaxation's first steps, and DFT finished it. No distortion of lower symmetry was looked for, except any that an order of spins or orbitals brings, so the crystal may be unstable against one.", "The values with spin–orbit coupling rest on a further run, with no atom moved. All the others leave it out.", "The hull is built from a list of measured and predicted phases of these elements, in the same method. Most of those were relaxed by a learned potential and then loosely by DFT, which in a few left the potential's cell as it was.", "In our tests the cohesive energies of 22 transition metals missed by 0.4 eV per atom on average, and a compound carries its elements' errors in proportion.", "The states at the Fermi level are averaged over about 0.1 eV.", "A label such as Nb1 counts that element's sites, in the structure's order.", "Our list of phases has no other structure of this formula, so none was compared.", "r²SCAN puts grey tin, the reference for Sn, about 0.1 eV per atom too far below white tin, the metal (against the real difference in Mehl et al., arXiv:2010.07168). So a metal's formation energy can be about 0.1 eV too high for each Sn atom, as our fit to measured intermetallics also finds, with a wide scatter. That changes its energy above the hull only where elemental Sn is a competing phase."], "values": {"formation_energy_eV_per_atom": -0.432, "energy_above_hull_meV_per_atom": 99, "cohesive_energy_eV_per_atom": 6.03, "band_gap_eV": 0.0, "states_at_fermi_level_per_eV_per_atom": 0.46, "unenhanced_sommerfeld_coefficient_mJ_per_K2_per_mol_of_atoms": 1.09, "density_g_per_cm3": 9.23, "volume_Å3_per_atom": 15.94, "magnetic_order": "none", "formation_energy_with_spin_orbit_eV_per_atom": -0.44, "band_gap_with_spin_orbit_eV": 0.0, "states_at_fermi_level_with_spin_orbit_per_eV_per_atom": 0.47, "dimensions_of_bonding": 3, "is_polar": false, "nearest_neighbours_Å": {"Nb–B": 2.24, "Nb–Au": 2.87, "Nb–Sn": 2.97}, "neighbours": {"Nb1": "3 B at 2.26 Å, 3 Sn at 2.97 Å and 9 Nb (3 at 3.12 and 6 at 3.25 Å)", "Nb2": "3 B at 2.24 Å, 3 Au at 2.87 Å and 9 Nb (3 at 3.12 and 6 at 3.25 Å)", "Au": "6 Nb at 2.87 Å and 6 Au at 3.25 Å [anticuboctahedron]", "Sn": "6 Nb at 2.97 Å and 6 Sn at 3.25 Å [anticuboctahedron]", "B": "6 Nb (3 at 2.24 and 3 at 2.26 Å) [BNb₆ octahedron]"}, "lowest_mixture_of_other_formulas": [{"formula": "NbB", "space_group": "Cmcm", "share_of_atoms": 0.5, "formation_energy_eV_per_atom": -0.851, "structure_is_from": "the Materials Project"}, {"formula": "Nb2AuSn", "space_group": "I4/mmm", "share_of_atoms": 0.5, "formation_energy_eV_per_atom": -0.21, "structure_is_from": "Alexandria"}], "energy_above_that_mixture_meV_per_atom": 99}, "structure": {"cell": {"a": 3.248, "c": 13.959}, "sites": [["Nb", "2g", 0, 0, 0.3346], ["Nb", "2h", "1/3", "2/3", 0.1561], ["Au", "1a", 0, 0, 0], ["Sn", "1d", "1/3", "2/3", 0.5], ["B", "2i", "2/3", "1/3", 0.2443]], "relaxed_in": "r²SCAN", "before_relaxation": {"source": "a calculated one from the Open Quantum Materials Database", "space_group": "P-6m2", "cell": {"a": 3.252, "c": 14.088}, "sites": [["Nb", "2g", 0, 0, 0.335], ["Nb", "2h", "1/3", "2/3", 0.1574], ["Au", "1a", 0, 0, 0], ["Sn", "1d", "1/3", "2/3", 0.5], ["B", "2i", "2/3", "1/3", 0.2453]]}}, "notes_on_the_results": {"notes": ["The formation energy is relative to bcc Nb, fcc Au, grey Sn and α-rhombohedral B.", "No lower state came from starting with parallel spins."]}, "run_times": {"relaxation_and_ground_state": ["The learned potential PET-MAD, first guess at the structure, which DFT may not use (8 atoms): 11 s on 4 vCPUs (AMD EPYC).", "r²SCAN single point, 5 runs (8 atoms): from 9 s (363 k-points, light settings) to 26 s (900 k-points) on 4 vCPUs (Intel Xeon), summing to 81 s.", "r²SCAN relaxation (8 atoms, 432 k-points, 4 steps): 22 s on 4 vCPUs (Intel Xeon).", "r²SCAN single point with band energies (8 atoms, 432 k-points, bands at 150 k-points): 31 s on 4 vCPUs (Intel Xeon).", "r²SCAN single point with density of states (8 atoms, 243 k-points, 1,944-point k-mesh for the density of states): 25 s on 4 vCPUs (Intel Xeon).", "r²SCAN+SOC single point with density of states (8 atoms, 243 k-points, 1,944-point k-mesh for the density of states): 53 s on 16 vCPUs (Intel Xeon).", "Together these used 25 vCPU-minutes."]}}